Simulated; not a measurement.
{"formula": "Mn3SeI7", "space_group": "P3m1", "property": "orbital make-up of the electronic states", "method": {"name": "r²SCAN+U+rVV10 (U = 1.7 eV on Mn), with Löwdin's projections of the states", "program": "our DFT code", "known_error": "In our tests on eleven compounds of Cr to Ni, VASP's U, which acts on other orbitals than our DFT code's, gave the d states 1 to 9 points more of the valence edge, in one made the lowest empty state another band's, and moved the d states' centre up by up to 0.4 eV and the anion's p down by up to 0.6 in the five where those were compared, while another choice of orbitals often changes a share by 10 to 60% of itself."}, "notes": ["Our DFT code projects the states on free atoms' orbitals, made orthogonal by Löwdin's method, and our own script averages over energy, so counts and shares are approximate.", "A shell's centre is the mean energy of the middle 80% of its filled states, over all its element's atoms, and its marks are the means around their 10% and 90% points. Its count includes its share of the bonds, so a formally empty shell has one too.", "Energies are from the Fermi level, and states are counted down to −12 eV, or −17 for Se 4p and I 5p. A shell may have gaps between its marks, so its centre is a mean and needn't be a level. Weight in a distant band can pull a mark far out, and the centre too.", "The U lowers the filled states of the shell that it acts on and raises the empty ones, so these figures depend on its size.", "Densities of states are of both spins, and are converged to about 5%, except beside narrow peaks and in dips. Those at the Fermi level are averaged over about 0.1 eV, so beside a steep edge they take in its tail.", "The rest of the states lies in shells that aren't named, such as most elements' outer s, or in no orbital, as between the atoms. Most metals' empty p shells aren't projected on, so their neighbours' counts and shares take in part of that weight.", "These states are calculated without spin–orbit coupling, which would split I 5p and Se 4p.", "The remaining notes are on the crystal's structure and ground state.", "r²SCAN+U+rVV10 can choose the wrong magnetic order, or give one to a crystal that really has none."], "caution": "The crystal's structure or ground state is in some doubt; see the notes after the results.", "structure": {"cell": {"a": 8.029, "c": 6.319}, "sites": [["Mn", "3d", 0.1599, 0.8401, 0], ["Se", "1a", 0, 0, 0.2046], ["I", "1b", "1/3", "2/3", 0.7539], ["I", "3d", 0.5013, 0.4987, 0.2497], ["I", "3d", 0.8353, 0.1647, 0.7293]], "relaxed_in": "r²SCAN+U+rVV10 (U = 1.7 eV on Mn)", "starting_structure": "a calculated one, made by putting other elements into a structure from the Materials Project or the Crystallography Open Database and relaxing it with the learned potential PET-OMat"}, "values": {"filled_shells": {"Mn 3d": {"electrons_per_atom": 5.2, "centre_eV": -4.26, "lower_mark_eV": -4.9, "upper_mark_eV": -2.2}, "Se 4p": {"electrons_per_atom": 4.6, "centre_eV": -2.58, "lower_mark_eV": -4.5, "upper_mark_eV": -0.8}, "I 5p": {"electrons_per_atom": 5.3, "centre_eV": -2.12, "lower_mark_eV": -4.2, "upper_mark_eV": -0.5}}, "states_at_the_fermi_level_per_eV_per_atom": 0.63, "mean_states_per_eV_per_atom_in_ranges_from_the_fermi_level": {"−1.5 to 0 eV": 0.89, "−0.3 to 0 eV": 0.63, "0 to 0.3 eV": 0.73, "0 to 1.5 eV": 0.18}, "shares_at_the_fermi_level_percent": {"I 5p": 73, "Se 4p": 15, "Mn 3d": 11, "the rest": 2}, "states_at_the_fermi_level_per_eV_per_atom_of_its_element": {"Mn 3d": 0.25, "Se 4p": 1.02, "I 5p": 0.72}}, "ground_state": {"method": "r²SCAN+U+rVV10", "program": "our DFT code", "energy_above_hull_meV_per_atom": 158, "magnetic_order": "ferromagnetic"}, "notes_on_the_results": {"notes": ["Within 1.5 eV of the Fermi level the density of states, per eV and atom and averaged over about 0.1 eV, is highest (1.32) at −0.65 eV. It stays above half of that from −0.97 to −0.18 eV. Within 1.5 eV of the Fermi level it is lowest (0.000) at +1.40 eV.", "The remaining notes are on the crystal's structure and ground state.", "The electrons with a U may settle in several states, and this is the lowest that a search found in this cell.", "The crystal comes out as a metal with its U, which suits insulators: a U favours moments, and an order of charges or orbitals that would open a gap can be missed."]}, "run_times": {"this_property": ["Our DFT code, r²SCAN+U+rVV10 single point with density of states (11 atoms, 150 k-points, 1,100-point k-mesh for the density of states, spin-polarised): 3.3 min on 16 vCPUs (Intel Xeon)."]}}